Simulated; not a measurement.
{"material": "amorphous Zr₄₆Hf₃₁Ta₂₃ oxide", "nominal_atomic_percent": {"Hf": 9.95, "O": 67.9, "Ta": 7.38, "Zr": 14.77}, "how_its_cells_were_made": "The learned potential PET-MAD-S 1.6 cooled 6 melts of about 102 atoms (starting temperature 4000 to 4500 K) at 89 to 98 K/ps, with its pressure corrected to DFT's, to 45% of their starting temperature, and then to 300 K in a few ps. VASP, in r²SCAN+rVV10 without spin, then relaxed each glass's atoms and volume at 0 K. Springs kept the hot anions from pairing. So fast a quench leaves more disorder than a real glass has, and the composition may really crystallise or unmix.", "cell": "Number 3 of 6. One cell's values scatter about the glass's.", "atoms_in_the_cell": {"Hf": 10, "O": 65, "Ta": 6, "Zr": 15}, "structure": {"method": "A learned potential's quench, last relaxed in r²SCAN+rVV10 by our DFT code.", "cubic_cell_side_angstrom": 10.59, "positions_angstrom": {"Hf": [[8.98, 6.46, 8.05], [1.8, 6.12, 6.88], [1.04, 1.79, 8.34], [8.09, 3.22, 3.01], [9.35, 0.43, 2.29], [4.19, 8.46, 1.01], [3.14, 0.7, 0.03], [0.91, 8.74, 9.83], [6.96, 3.96, 7.28], [0.55, 3.74, 5.13]], "O": [[6.35, 2.74, 1.56], [4.42, 1.54, 4.96], [3.58, 2.47, 1.6], [4.22, 4.64, 3.14], [6.34, 0.06, 6.71], [2.91, 1.85, 7.28], [7.94, 7.73, 1.55], [6.11, 5.41, 0.89], [0.32, 6.04, 8.46], [8.28, 6.41, 10.06], [8.79, 4.14, 1.04], [5.12, 8.08, 2.76], [2.73, 7.42, 5.7], [10.44, 9.59, 1.31], [8.59, 4.47, 8.41], [1.44, 4.52, 1.15], [8.55, 1.59, 0.7], [4.86, 10.47, 1.08], [7.38, 5.16, 3.12], [8.74, 9.65, 3.74], [2.47, 4.53, 5.8], [9.61, 6.18, 2.7], [7.63, 5.63, 6.42], [5.0, 3.56, 6.71], [3.6, 9.93, 6.13], [0.31, 3.48, 9.4], [9.59, 1.37, 8.55], [4.86, 1.73, 9.78], [0.39, 0.15, 3.76], [7.24, 2.32, 8.95], [2.75, 4.92, 8.32], [0.52, 8.15, 3.69], [7.38, 7.87, 8.11], [9.12, 3.95, 4.62], [1.97, 7.91, 8.3], [6.23, 3.13, 4.37], [8.77, 10.13, 6.57], [7.72, 1.3, 3.57], [9.63, 8.5, 9.24], [10.1, 2.39, 2.69], [3.44, 6.77, 0.05], [5.26, 8.09, 6.06], [3.99, 4.42, 10.48], [2.19, 2.51, 4.2], [9.27, 7.64, 6.15], [7.56, 2.16, 6.4], [3.93, 9.69, 9.38], [1.64, 0.9, 1.58], [5.92, 10.06, 4.28], [5.79, 4.57, 8.82], [7.38, 7.55, 4.44], [2.63, 7.81, 2.58], [0.06, 5.57, 5.9], [2.45, 2.41, 9.71], [7.23, 10.35, 9.29], [1.38, 0.08, 9.36], [0.99, 10.13, 6.35], [0.83, 6.96, 0.42], [7.52, 10.06, 1.28], [0.58, 2.19, 6.35], [2.37, 9.34, 0.73], [4.6, 6.91, 8.17], [1.18, 4.68, 3.47], [5.82, 7.81, 10.46], [2.88, 10.14, 3.74]], "Ta": [[5.04, 6.11, 9.77], [7.98, 5.85, 1.39], [7.91, 0.77, 7.78], [1.45, 9.54, 2.54], [4.82, 3.87, 1.55], [6.3, 1.24, 5.01]], "Zr": [[7.0, 8.93, 2.96], [1.01, 6.36, 2.41], [9.02, 3.05, 9.86], [4.06, 3.55, 4.89], [7.82, 8.53, 10.18], [2.31, 0.79, 5.52], [8.77, 6.03, 4.7], [6.48, 1.03, 0.26], [1.58, 5.27, 9.93], [3.78, 8.7, 7.71], [3.96, 8.55, 4.54], [7.14, 8.59, 6.27], [10.2, 9.33, 5.22], [4.01, 3.17, 8.56], [1.53, 2.81, 2.26]]}}, "density": {"method": "The volume that VASP's r²SCAN+rVV10 gave after the learned potential's quench.", "known_error": "It was 4% from the measured density (root mean square) in 45 oxide glasses and dense films.", "g_per_cm3": 7.38}, "thermal_conductivity": {"method": "Calculated by the harmonic theory of Allen and Feldman, in r²SCAN+rVV10 without spin, by our plane-wave PAW DFT code. That relaxed the cell's atoms again at its volume, to 0.003 eV/Å, and found its force constants by perturbation theory, at 500 eV and Γ. They were interpolated to 4×4×4 wavevectors, with the long-ranged forces of the Born charges. A mode's diffusivity sums its couplings to the others by the heat flux, and we gave that sum's delta function a Gaussian's standard deviation of 1.2 meV, which is four spacings of the lower half of the modes. The modes have Bose–Einstein statistics, and the structure is frozen at every temperature. Anharmonicity, the long free paths of sound waves, any electrons' heat and a film's interfaces are left out.", "known_error": "It usually reads low, and it failed its check on films. For about 55 bulk oxide glasses at room temperature, it gave a median 0.8 of the measured value, and 0.65 to 1.1 for eight in ten. About a quarter of those were measured as diffusivities, which we multiplied by our own heat capacities. For 19 oxide and nitride films the median was 0.8 too, but that range was 0.5 to 1.6, and it predicted the changes between one laboratory's films no better than assuming none. In–Zn and In–Ga–Zn oxides read 0.45 to 0.75, and no oxide of Hf or Zr could be checked. Other temperatures are nearly unchecked, and the cold values can be much lower still, as Si₃N₄'s was at 100 K.", "at_300_k_w_per_m_k": 0.93, "along_x_y_and_z_at_300_k_w_per_m_k": [0.868, 0.975, 0.946], "by_temperature_w_per_m_k": {"100 K": 0.438, "150 K": 0.622, "200 K": 0.759, "250 K": 0.858, "300 K": 0.93, "400 K": 1.02, "500 K": 1.07, "600 K": 1.1}}, "dielectric_response": {"method": "Perturbation theory in r²SCAN+rVV10 by our DFT code, on a shifted 2×2×2 mesh, with the ions' part from the harmonic modes at Γ. One soft mode can dominate that part in a cell.", "known_error": "These weren't themselves checked against measurements. In 356 oxide cells both constants were a median 2% above those of a method in VASP, whose static constant erred by about 25% against measured oxides. That one was 1.6 to 1.8 times too high for five of nine films with much La or Zr, and only 0.4 to 0.6 of the four highest measured constants, those of Nb₂O₅, SrTa₂O₆, LaLuO₃ and a bismuth borate.", "electronic_dielectric_constant": 4.65, "static_dielectric_constant": 22.4, "mean_born_charges_e": {"Hf": 5.12, "O": -2.56, "Ta": 5.88, "Zr": 5.3}}, "run_times": ["r²SCAN+rVV10 relaxation, perturbation theory with a field and Allen–Feldman sums in our DFT code (96 atoms): 650 s on 16 vCPUs (AMD EPYC)."]}